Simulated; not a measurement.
{"formula": "MgCdTe2", "space_group": "Pmn2_1", "property": "surface energy and band edges", "of": {"face": "(1 1 0)", "termination": "MgCdTe2, with MgCdTe2 at 1.33 Å beneath it as cut"}, "method": {"name": "r²SCAN+rVV10 on a slab, with HSE06 for the band edges that are marked so", "program": "dft", "known_error": "In our tests on ten faces, ionisation energies were on average 0.4 eV off in HSE06 and 0.8 in r²SCAN, and up to 1.1 and 1.7 too low (MgO), and seven faces' affinities 0.3 and 0.4 eV off on average, and up to 0.9 and 1.2; the surface energy is untested."}, "notes": ["The cut breaks 2.9 Cd–Te (2.82 Å) and 2.9 Mg–Te (2.79 Å) bonds per nm², for the two new faces together.", "The slab is bare and stoichiometric. A learned potential (PET-OMat) chose its cut and starting positions, from which r²SCAN+rVV10 relaxed it, with its middle held. A reconstruction may have been missed.", "The remaining notes are on the crystal's structure and ground state.", "The gap in r²SCAN+rVV10 is typically 20 to 30% too narrow, by our tests.", "With spin–orbit coupling a gap in r²SCAN+rVV10 is usually too narrow, so it needn't be nearer the real one than the gap without."], "structure": {"cell": {"a": 4.587, "b": 7.908, "c": 7.498}, "sites": [["Mg", "2a", 0, 0.0815, 0], ["Cd", "2a", 0, 0.4142, 0.4996], ["Te", "2a", 0, 0.0777, 0.372], ["Te", "2a", 0, 0.4134, 0.8768]], "relaxed_in": "r²SCAN+rVV10", "starting_structure": "a calculated one from the Alexandria database", "slab": {"atoms": 40, "thickness_A": 19.8, "surface_cell": {"a": 7.5, "b": 9.14, "gamma": 90.0}}}, "values": {"surface_energy_J_per_m2": 0.38, "ionisation_energy_eV": 5.83, "electron_affinity_eV": 3.82, "ionisation_energy_hse06_eV": 6.05, "electron_affinity_hse06_eV": 3.7, "gap_at_face_eV": 2.01, "tensile_surface_stress_averaged_over_directions_N_per_m": 0.2, "outer_atoms_move_out_from_slab_middle_A": {"Te": 0.23, "Cd": -0.68, "Mg": -0.68}}, "ground_state": {"method": "r²SCAN+rVV10", "program": "dft", "energy_above_hull_meV_per_atom": 3, "magnetic_order": "none"}, "notes_on_the_results": {"notes": ["The values leave out spin–orbit coupling, which takes the crystal's gap from 2.01 to 1.79 eV, and can move both band edges."]}, "run_times": {"this_property": ["The learned potential PET-OMat, first guess at the structure, which DFT may not use (8 atoms): 7 s on 4 vCPUs (Intel Xeon).", "The learned potential PET-OMat, screening and relaxations of candidate slabs, 4 runs (at most 128 atoms): from 20 s (1 face) to 2.9 min (13 faces) on 16 vCPUs (Intel Xeon), summing to 4.3 min.", "r²SCAN+rVV10 relaxation in a fixed cell, 6 runs (cell with vacuum): from 22 s (16 atoms, 12 k-points, 5 steps) to 46 s (40 atoms, 6 k-points, 5 steps) on 16 vCPUs (AMD EPYC), summing to 3.5 min.", "r²SCAN+rVV10 single point, 6 runs (cell with vacuum): from 17 s (24 atoms, 15 k-points) to 29 s (40 atoms, 9 k-points) on 16 vCPUs (AMD EPYC), summing to 2.2 min.", "r²SCAN+rVV10 single point, 7 runs: from 12 s (8 atoms, 54 k-points) to 38 s (24 atoms, 4 k-points, cell with vacuum) on 4 vCPUs (AMD EPYC), summing to 2.8 min.", "r²SCAN+rVV10 single point with band energies, 3 runs (cell with vacuum): from 41 s (24 atoms, 15 k-points, bands at 22 k-points) to 1.9 min (40 atoms, 9 k-points, bands at 16 k-points) on 16 vCPUs (AMD EPYC), summing to 4.0 min.", "r²SCAN+rVV10 single point with band energies (8 atoms, 45 k-points, bands at 1 k-point): 11 s on 4 vCPUs (AMD EPYC).", "HSE06 single point with band energies (8 atoms, 45 k-points, bands at 2 k-points): 30 s on 16 vCPUs (AMD EPYC).", "HSE06 single point, 3 runs (cell with vacuum): from 6.3 min (16 atoms, 6 k-points) to 15 min (24 atoms, 4 k-points) on 16 vCPUs (AMD EPYC), summing to 33 min.", "Together these used 13 vCPU-hours.", "These runs were for 3 cuts of its faces together."]}}